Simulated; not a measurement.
{"formula": "K2Tl3NpS6", "space_group": "C2/m", "property": "refractive index and optical absorption", "method": {"name": "r²SCAN with spin–orbit coupling, by independent particles, with the shift that would give HSE06's gap without the coupling, and without excitons, local fields or phonons", "program": "dft", "known_error": "In our tests it missed 15 measured gaps of compounds of Tl, Pb or Bi by 0.4 eV on average, mostly too low, and eight refractive indices were 4% too high."}, "notes": ["Each transition is smeared by 0.1 eV, which limits how well an onset is placed.", "The remaining notes are on the crystal's structure and ground state.", "Without spin–orbit coupling, a narrow gap in r²SCAN+rVV10 of a compound of Sb, Te, Hg or Tl can be too wide as well as too narrow.", "With spin–orbit coupling a gap in r²SCAN+rVV10 is usually too narrow, so it needn't be nearer the real one than the gap without."], "caution": "Some of these results are doubtful; see the notes after them.", "values": {"refractive_index_at_long_wavelengths": 2.73, "electronic_permittivity": 7.48, "refractive_index_at_589_nm": 3.08, "refractive_index_at_589_nm_by_polarisation": {"at 6° from a": 2.92, "along b": 2.96, "nearly perpendicular to the ab plane": 3.35}, "birefringence_at_long_wavelengths": 0.443, "birefringence_at_589_nm": 0.427, "abbe_number": null, "onset_of_direct_absorption_at_1_per_μm_eV": 1.57, "onset_above_band_gap_eV": 0.07, "onset_of_direct_absorption_at_10_per_μm_eV": 1.8, "direct_absorption_at_589_nm_per_μm": 10, "efficiency_of_an_ideal_solar_cell_0.5_μm_thick_by_direct_absorption_percent": 29.0}, "structure": {"cell": {"a": 7.552, "b": 12.926, "c": 7.268, "beta": 109.33}, "sites": [["K", "4g", 0, 0.1651, 0], ["Tl", "2c", 0, 0, 0.5], ["Tl", "4h", 0, 0.3343, 0.5], ["Np", "2b", 0, 0.5, 0], ["S", "4i", 0.3036, 0, 0.2267], ["S", "8j", 0.2056, 0.3653, 0.2091]], "relaxed_in": "r²SCAN+rVV10", "starting_structure": "a calculated one from the Alexandria database"}, "ground_state": {"method": "r²SCAN+rVV10", "program": "dft", "energy_above_hull_meV_per_atom": 137, "magnetic_order": "none"}, "notes_on_the_results": {"notes": ["Every transition is moved up by 0.99 eV, which without the coupling would make the least direct gap 1.73 eV, as in HSE06. The coupling narrows r²SCAN's least direct gap by 0.15 eV, to 0.59 eV, which the shift makes 1.57 eV. It narrows r²SCAN's band gap by 0.19 eV, and the same change turns the 1.70 eV in HSE06 into 1.50 eV.", "The absorption at 589 nm is rough: near that height above the edge, a sum on this k-mesh without the coupling can give over three times the converged absorption. The absorption that is given below without the coupling is the converged one.", "The polarisations' onsets lie close together: their spread, from where one reaches 1 per μm to where all do, is 0.02 eV.", "Up to 9 eV, the mean ε₂, smoothed by 0.1 eV, has peaks of 8.0 at 2.7 eV, 6.4 at 3.6 eV, 9.4 at 5.7 eV and 5.7 at 7.3 eV.", "Light of 589 nm lies above the direct gap, so the index there is the real part of a complex one, which we haven't tested and which can change fast with the wavelength. The mean index rises by 0.2075 from 656 to 486 nm, for an Abbe number of 10.0, which doesn't count, since the crystal absorbs at or near those wavelengths.", "Sunlight (AM1.5G) offers 28.8 mA/cm² above the band gap of 1.50 eV, of which a film 500 nm thick on a mirror, with no reflection at its front, absorbs 26.1 by direct transitions. With only the radiative loss of a perfect absorber with that gap, a film's efficiency would be 29.0%. That is as uncertain as the absorption near the edge.", "Without the coupling, by the same functional and shift, absorption would reach 1 per μm at 2.10 eV, which is 0.40 eV above its band gap of 1.70 eV; at 589 nm the absorption would be 0.47 per μm and the index 3.45; a film's efficiency would be 18.4%.", "With an empty 5f shell, the real absorption can begin far under HSE06's gap. UO₃'s begins about 1 eV under it (Wei et al., Chem. Sci. 16, 6744, 2025), and uranyl salts absorb from 2.5 eV (Skrodzki et al., Sci. Rep. 8, 11629, 2018), though our HSE06 gives UO₂F₂ a gap of 5.0 eV. The shift exceeds the unshifted direct gap with the coupling, so the strength of the absorption near the edge is uncertain. r²SCAN misplaces the f levels of Np, so the transitions from or to them are unreliable.", "HSE06's own gap with the coupling is 1.31 eV, where this spectrum takes 1.50."]}, "run_times": {"this_property": ["r²SCAN single point, 2 runs (12 atoms): 18 s (30 k-points) and 44 s (5×5×5 k-mesh) on 4 vCPUs (Intel Xeon).", "r²SCAN single point with band energies, 2 runs (12 atoms, 80 k-points): 12 s (bands at 31 k-points) and 28 s (bands at 147 k-points) on 16 vCPUs (Intel Xeon).", "HSE06 single point with band energies (12 atoms, 60 k-points, bands at 4 k-points): 3.1 min on 16 vCPUs (AMD EPYC).", "r²SCAN+SOC single point with band energies (12 atoms, 60 k-points, with a search for the band edges over many further k-points): 7.3 min on 16 vCPUs (Intel Xeon).", "r²SCAN+SOC ground state and band symmetries (12 atoms, 4×4×4 k-mesh): 2.6 min on 16 vCPUs (Intel Xeon).", "r²SCAN+SOC single point with independent-particle optics (12 atoms, 5×5×5 k-mesh, 10×10×10 k-mesh for the optics, 144 empty bands): 20 min on 16 vCPUs (AMD EPYC).", "r²SCAN single point with independent-particle optics (12 atoms, 5×5×5 k-mesh, 10×10×10 k-mesh for the optics, 72 empty bands): 92 s on 16 vCPUs (AMD EPYC).", "r²SCAN single point with independent-particle optics (12 atoms, 96 k-points, 72 empty bands, k·p interpolation between the k-points): 25 min on 4 vCPUs (Intel Xeon).", "Together these used 11 vCPU-hours."]}}